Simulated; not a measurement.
{"formula": "SrCe2O4", "space_group": "Pnma", "property": "electric field gradients and quadrupole couplings", "method": {"name": "r²SCAN+U (U = 1 eV on Ce)", "program": "dft", "known_error": "In our tests on 74 crystals, none a known magnet or with a U, 83 quadrupole couplings lay typically 10% from the measured ones, but small ones can be far off, and in four salts with nearly degenerate d orbitals Fe's Mössbauer splittings were mostly 1.6 to 3 times too large."}, "notes": ["The gradients are for atoms at rest. Vzz is the tensor's principal value of largest size. A coupling is the size of eQVzz/h, for the isotope's tabulated quadrupole moment Q (Stone, IAEA, INDC(NDS)-0833, 2021). A site's number counts its element's sites in the structure's order.", "Spin–orbit coupling is left out, which can move the gradients at and beside Ce. In our tests it moved some heavy elements' by next to nothing, and Bi's in Bi₂Se₃ by over half.", "The gradients are those of the magnetic state, whose order, uneven filling of the orbitals or slight distortion can give a site a gradient or an asymmetry that the structure's symmetry forbids. Where it makes a site's atoms differ, the largest is given. An NQR line leaves out the hyperfine field of that order, which would split it.", "The remaining notes are on the crystal's structure and ground state.", "In our tests on UO₂, CeO₂ and CeF₃, the gap in r²SCAN+U was about 1 to 3 eV too narrow (against the measured gaps in Chen and Kaltsoyannis, J. Phys. Chem. C 126, 11426, 2022; Lukens et al., Chemical Science, 2023; and Itoh et al., Journal of Luminescence, 2009).", "r²SCAN+U can choose the wrong magnetic order, or give one to a crystal that really has none."], "caution": "Some of these results are doubtful; see the notes after them.", "values": {"sites": {"Sr": {"Vzz_1e21_V_per_m2": 3.4, "asymmetry": 0.56, "isotope": "87Sr", "quadrupole_coupling_size_MHz": 25.1, "highest_NQR_line_MHz": 4.07}, "Ce1": {"Vzz_1e21_V_per_m2": null}, "Ce2": {"Vzz_1e21_V_per_m2": null}, "O1": {"Vzz_1e21_V_per_m2": 3.06, "asymmetry": 0.58, "Vzz_axis": "at 90° to its shortest bond (to Ce)", "isotope": "17O", "quadrupole_coupling_size_MHz": 1.9, "highest_NQR_line_MHz": 0.538}, "O2": {"Vzz_1e21_V_per_m2": -0.7, "asymmetry": 0.51, "Vzz_axis": "at 76° to its shortest bond (to Ce)", "isotope": "17O", "quadrupole_coupling_size_MHz": 0.433, "highest_NQR_line_MHz": 0.124}, "O3": {"Vzz_1e21_V_per_m2": -2.24, "asymmetry": 0.32, "Vzz_axis": "towards a neighbouring Ce", "isotope": "17O", "quadrupole_coupling_size_MHz": 1.39, "highest_NQR_line_MHz": 0.408}, "O4": {"Vzz_1e21_V_per_m2": -1.5, "asymmetry": 0.71, "Vzz_axis": "at 14° to its shortest bond (to Ce)", "isotope": "17O", "quadrupole_coupling_size_MHz": 0.925, "highest_NQR_line_MHz": 0.257}}}, "structure": {"cell": {"a": 10.275, "b": 3.599, "c": 12.342}, "sites": [["Sr", "4c", 0.2473, 0.25, 0.1462], ["Ce", "4c", 0.4089, 0.25, 0.3891], ["Ce", "4c", 0.4299, 0.25, 0.8844], ["O", "4c", -0.0048, 0.25, 0.2867], ["O", "4c", 0.1398, 0.25, 0.5137], ["O", "4c", 0.2217, 0.25, 0.8088], ["O", "4c", 0.4324, 0.25, 0.5832]], "relaxed_in": "r²SCAN+U (U = 1 eV on Ce)", "starting_structure": "a calculated one from the Materials Project"}, "ground_state": {"method": "r²SCAN+U", "program": "dft", "energy_above_hull_meV_per_atom": 21, "magnetic_order": "ferromagnetic", "kind_of_order_is_decided_in_this_method": false}, "notes_on_the_results": {"notes": ["In 10²¹ V/m², Vzz comes out as −13.3 (asymmetry 0.93) at Ce1 and +8.26 (asymmetry 0.92) at Ce2. That isn't given as a value, since the f shell may be partly filled, and this calculation can't be relied on for which of its orbitals are filled.", "By Löwdin's projections, O1's p orbital along the axis of Vzz holds 1.63 electrons, and the two across it 1.64 each on average; O3's p orbital along the axis of Vzz holds 1.66 electrons, and the two across it 1.64 each on average; O4's p orbital along the axis of Vzz holds 1.66 electrons, and the two across it 1.64 each on average. These counts move charge from anions to cations, so they compare only between sites with like neighbours, and to about 0.03 electron. In our tests an imbalance of under 0.2 electron followed the gradient poorly.", "Where the asymmetry is near 1, Vzz's sign and axis say little.", "The remaining notes are on the crystal's structure and ground state.", "The magnetic order is undecided, since the lowest states are too close to rank with confidence.", "The gap depends on the order: in r²SCAN+U and on the same k-points, another state, with opposed spins and no net moment, has a gap that is 0.13 eV wider.", "The electrons with a U may settle in several states, and this is the lowest that a search found in this cell."]}, "run_times": {"this_property": ["r²SCAN+U single point with electric field gradients (28 atoms, 96 k-points, spin-polarised): 2.9 min on 16 vCPUs (Intel Xeon).", "r²SCAN+U single point (28 atoms, 96 k-points, spin-polarised): 61 s on 16 vCPUs (AMD EPYC).", "Together these used 62 vCPU-minutes."]}}